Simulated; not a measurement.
{"formula": "Bi6FeTi4O18", "space_group": "Fmm2", "property": "band gap and magnetic moments under pressure", "method": {"name": "r²SCAN+U (U = 2.5 eV on Fe and 1.4 eV on Ti), from cells of slightly less and more volume with the shape and atoms relaxed, at 0 K", "program": "dft", "known_error": "In our tests of r²SCAN on nine mostly stiff crystals without moments, the gap's dE/d ln V was on average 1.0 eV from the measured one and its dE/dP 7 meV per GPa, though a soft crystal's error per GPa can be many times that, and those tests say nothing of a magnet's slopes."}, "notes": ["The remaining notes are on the crystal's structure and ground state.", "The ground state's band edges weren't searched for again with spin–orbit coupling, so its gap with that may be too wide. The ground state's two gaps alone don't show whether spin–orbit coupling has inverted the bands.", "In our tests on oxides, the gap in r²SCAN with a U missed measured ones by 0.5 eV on average, and was about as often too wide as too narrow.", "With spin–orbit coupling a gap in r²SCAN+U is usually too narrow, unless the bands are inverted, so it needn't be nearer the real one than the gap without.", "r²SCAN+U can choose the wrong magnetic order, or give one to a crystal that really has none."], "caution": "Some of these results are doubtful; see the notes after them.", "values": {"gap_slope_with_pressure_meV_per_GPa": -62.5, "gap_slope_with_log_volume_eV": 4.18, "least_direct_gap_slope_with_log_volume_eV": 4.01, "log_moment_slope_with_log_volume": 0.08, "hydrostatic_bulk_modulus_GPa": 66.9}, "structure": {"cell": {"a": 5.592, "b": 48.199, "c": 5.743}, "sites": [["Bi", "8c", 0, 0.0374, 0], ["Bi", "8c", 0, 0.1266, 0.0113], ["Bi", "8c", 0, 0.2244, 0.9596], ["Fe", "4a", 0, 0, 0.5762], ["Ti", "8c", 0, 0.083, 0.5701], ["Ti", "8c", 0, 0.1665, 0.5723], ["O", "8b", 0.25, 0.25, 0.2745], ["O", "8c", 0, 0.0433, 0.6343], ["O", "8c", 0, 0.1223, 0.6348], ["O", "8c", 0, 0.203, 0.6042], ["O", "8d", 0.2185, 0, 0.8826], ["O", "16e", 0.2412, 0.0827, 0.876], ["O", "16e", 0.242, 0.1597, 0.8646]], "relaxed_in": "r²SCAN+U (U = 2.5 eV on Fe and 1.4 eV on Ti)", "starting_structure": "a calculated one from the Materials Project"}, "ground_state": {"method": "r²SCAN+U", "program": "dft", "energy_above_hull_meV_per_atom": 49, "band_gap_eV": 0.81, "band_gap_with_spin_orbit_eV": 0.52, "magnetic_order": "antiferromagnetic"}, "notes_on_the_results": {"notes": ["With 2% less and more volume (steps of 0.02 in ln V), and the shape and atoms relaxed, in the same magnetic order, the pressure changes by +1.45 and −1.23 GPa, which is a bulk modulus of 66.9 GPa. Each 1% of volume changes a by 0.25%, b by 0.23% and c by 0.52%.", "The r²SCAN+U gap changes by −83 meV when squeezed and by +84 meV when stretched, so dE/d ln V is 4.18 eV and dE/dP is −62.5 meV per GPa.", "The least direct gap changes by −80 meV when squeezed and by +81 meV when stretched, so its dE/d ln V is 4.01 eV and its dE/dP is −60.0 meV per GPa.", "The integral of the spin density's size, which is 0.13 μB per atom, changes by −0.16% when squeezed and by +0.15% when stretched, so d ln m/d ln V is 0.08.", "Its elastic constants didn't settle whether the structure is mechanically stable, and these results are for it with its symmetry kept.", "Spin–orbit coupling may invert the bands, and these values, which leave it out, could then be far off."]}, "run_times": {"this_property": ["r²SCAN+U relaxation in a fixed cell, 8 runs (58 atoms, 80 k-points, spin-polarised): from 4.8 min to 20 min (both of those: 6 steps) on 16 vCPUs, summing to 92 min.", "r²SCAN+U single point with band energies, 3 runs (58 atoms, 80 k-points, spin-polarised): from 88 s to 2.2 min (both of those: bands at 26 k-points) on 16 vCPUs (AMD EPYC), summing to 5.3 min.", "Together these used 26 vCPU-hours."]}}